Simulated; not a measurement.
{"formula": "PbMoO4", "space_group": "I4_1/a", "property": "the band gap in LAK, TASK, mTASK or HLE17, semilocal stand-ins for a hybrid", "method": {"name": "a meta-GGA made for gaps, starting from the crystal as relaxed in r²SCAN", "program": "VASP 6.6.1", "settings": {"functional": "LAK"}, "run_in": "LAK", "in_general": "Each meta-GGA is self-consistent on the ground state's structure and magnetic order, without spin–orbit coupling. In our tests against measured gaps, mean errors for s–p semiconductors and wide-gap insulators were: TASK +0.1 and −0.5 eV, mTASK +0.4 and +0.5, LAK −0.2 and −2.4, HLE17 −0.3 and −1.7, and r²SCAN −0.6 and −2.5. All were low for oxides with empty d shells, and TASK averaged −0.7 in oxides and fluorides. VASP gives the levels, and our own scripts find the band edges. Any check in GPAW calls Libxc through a wrapper of our own for LAK and HLE17, and makes some of its PAW files afresh."}, "values": {"band_gap_in_LAK_in_eV": 3.1, "excess_of_the_least_direct_gap_over_the_band_gap_in_LAK_in_eV": 0.14}, "structure": {"origin_choice": 2, "cell": {"a": 5.455, "c": 12.067}, "sites": [["Pb", "4a", 0, 0.25, 0.125], ["Mo", "4b", 0, 0.25, 0.625], ["O", "16f", 0.1385, 0.0165, 0.7063]], "relaxed_in": "r²SCAN", "starting_structure": "a measured one from the Crystallography Open Database"}, "notes_on_the_results": {"notes": ["Band gap in LAK, by VASP, on the structure that r²SCAN gave: 3.10 eV, indirect, from a point near k = (0.34, 0.4, 0) to a point near k = (0.48, 0.03, 0). The least direct gap is 3.24 eV, at a point near k = (0.47, 0.02, 0). Here k is in the reciprocal axes of the conventional cell.", "Band gap in r²SCAN itself, by our DFT code in the ground state: 2.99 eV, indirect, from a point near k = (0.34, 0.4, 0) to a point near k = (0.47, 0.03, 0.08)."]}, "run_times": {"this_calculation": ["VASP, LAK ground state and band-edge search (12 atoms, 75 k-points): 4.5 min on 16 vCPUs (AMD EPYC)."]}}